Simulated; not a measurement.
{"film": "amorphous InGaZnO₄ of low density (5.53 g/cm³)", "defect": "one added H", "method": "Plane-wave PAW DFT in VASP 6.6.1, with the potentials In_d, Ga_d_GW, Zn, O and H, at 450 eV, in a periodic amorphous cell of about 72 metal atoms, made self-consistent at the one k-point (¼, ¼, ¼). Each run begins with a rough one in PBEsol, which in a charged cell gives a BRMIX warning, as it starts from neutral atoms. Every run is a single point at a structure that r²SCAN relaxed in our DFT code, in a cell that a learned potential had quenched. A defect's structure is a minimum from a search about one site. It needn't be the lowest there, nor its charge the stable one. The cell has one defect for about 100 O, and a uniform background cancels any charge. Its O are matched to the perfect film's by the least movement, which also names any vacant site, and a distance from the defect is from the nearest of that site and its H. r²SCAN and LAK are meta-GGAs, and HSE06 is a screened hybrid. A quadrupole coupling, as NMR sees it, is C_Q = eQV_zz/h, where V_zz is the largest principal value in size of the electric field gradient at the nucleus, with the atoms at rest and no spin. η is that tensor's asymmetry, from 0 to 1, and near 1 the sign of C_Q means little. Q is 2.85783 for ²H, −25.58 for ¹⁷O, 772 for ¹¹⁵In, 107 for ⁷¹Ga and 122 for ⁶⁷Zn, in mb (Pyykkö, Mol. Phys. 116, 1328, 2018), the last good to 8%. The cores are frozen, so their polarisation is left out. The atoms described are any H, any hydroxyl's O, the nearest metal to any H on metal and, where electrons are trapped, the nearby metal or pair of metals whose spheres gain most s electrons in r²SCAN. Beside an H, those must also match the metals that hold the electrons in our DFT code. If that leaves no O or no metal, the most changed one is added, which is that within 4 Å whose 1s level the defect moves most, up or down. In, Ga and Zn count as bonded to O within 2.65, 2.35 and 2.5 Å, and to H within 2.45, 2.2 and 2.25, and H to O within 1.3.", "film's_making": "The film is modelled by 8 cubic, periodic and stoichiometric cells of 168 atoms, with no surface and no hydrogen of their own. A learned potential cooled each from a melt, at 10 K/ps from 1,900 to 700 K, in a swollen box that it then released, which left it less dense, with wider voids. r²SCAN relaxed the cells to zero pressure, though a cube keeps a shear stress of about 1 GPa, and aged them: it put a vacancy (neutral, and +2) or a proton at each O, or a hydride beside each metal atom, relaxed, undid that and relaxed again, and kept any form that was over 0.04 eV lower with no O–O or metal–metal bond. A wider search can still find lower ones. A sputtered or ALD film isn't made so, and its structure may differ.", "known_errors": "Against PySCF's r²SCAN with all electrons in 11 small molecules, the gradients at In, Ga and Zn were on average 10 to 12% too small with the usual potentials, and 2 to 4% with semicore ones, which free the next s and p shells. With either they were about 4% too small at O, and 3% too large at H. In four cells of amorphous InGaZnO₄, semicore potentials raised In's by 10%, Ga's by 9% and Zn's by 4%. No value here is corrected for that. In five defects' cells with the usual potentials, a cutoff of 600 eV or four k-points moved an element's in r²SCAN by under 1% on average. No larger cell was tried, and no second code has repeated a film.", "lab_check": "Against seven measured couplings of Zn, Ga and O in crystalline oxides and hydroxides, r²SCAN's median miss was 20%, which misses our bar of 15%, LAK's 20% and HSE06's 18%. r²SCAN's were 20 to 26% too small at three Ga, 43% at the one Zn, and up to 17% too large at three O. With semicore potentials, which we tried afterwards, its median miss was 18%. We found none at In or H, or in a film.", "series": "Quadrupole couplings: added H atoms in amorphous InGaZnO₄ of low density (5.53 g/cm³)", "cell": {"name": "cell 7, site 120", "atoms_with_no_defect": "In24 Ga24 Zn24 O96", "side_Å": 13.14, "film's_density_g/cm³": 5.53}, "charge": "−1", "hydrogen_is": "a hydroxyl", "atoms_within_4_Å_of_the_defect_or_described_below,_by_their_numbers_in_this_cell,_xyz_in_Å": "H 168: 0.00 0.00 0.00; O 131: -0.77 0.32 0.50; O 98: 2.16 0.45 -0.39; In 5: 0.09 0.26 2.51; O 91: 1.25 -1.31 1.87; O 95: -0.80 0.69 -2.43; In 17: -1.76 1.79 -0.97; Ga 47: 2.02 -0.20 -2.12; In 0: 1.83 2.37 0.31; O 77: 0.78 -1.56 -2.46; Ga 37: -1.05 -1.12 -2.60; O 106: -0.12 3.10 -0.16; Zn 55: 2.96 -0.93 0.79; O 119: 1.56 1.66 2.29; Ga 28: 0.80 -2.95 1.06; O 80: 2.11 -2.49 -0.29; O 90: -1.96 -2.23 -1.39; O 93: -1.06 -2.91 1.40; Ga 43: -3.12 -1.43 -0.20; O 120: -3.41 0.22 -1.00; O 127: -3.25 -1.24 1.61; In 21: -1.20 3.20 1.83; Ga 46: 1.14 -3.29 -1.75; O 141: -2.89 2.66 0.53; Zn 60: -2.38 1.57 3.63", "about_this_form": ["In r²SCAN this form's highest filled level lies over the conduction edge or within 0.3 eV of it, so in a larger cell the band may take its electrons.", "Its H is bonded as at charge +1, and metals nearby trap the two further electrons. Except in Ga-rich films with no In, such forms nearly always lie over their site's form at +1 in HSE06, even with the Fermi level at the conduction edge."], "nuclei": [{"nucleus": "²H of atom 168", "is": "a hydroxyl's H", "neighbours_(and_how_many_O_each_metal_has)": "nearest O at 0.970 and 2.24 Å; its O has In at 2.19 Å (5 O), In at 2.30 Å (6 O)", "C_Q_MHz": {"r²SCAN": 0.291, "LAK": 0.291, "HSE06": 0.293}, "η": {"r²SCAN": 0.07, "LAK": 0.07, "HSE06": 0.07}}, {"nucleus": "¹⁷O of atom 131", "is": "a hydroxyl's O", "neighbours_(and_how_many_O_each_metal_has)": "In at 2.19 Å (5 O), In at 2.30 Å (6 O); H at 0.970 Å", "from_the_defect_Å": 0.97, "in_the_perfect_film": "Zn at 1.96 Å (4 O), In at 2.01 Å (5 O), In at 2.07 Å (5 O)", "moved_from_there_Å": 3.06, "in_the_perfect_film_in_r²SCAN": {"C_Q_MHz": -3.44, "η": 0.77}, "C_Q_MHz": {"r²SCAN": -6.42, "LAK": -6.78, "HSE06": -6.39}, "η": {"r²SCAN": 0.92, "LAK": 0.79, "HSE06": 0.98}}, {"nucleus": "¹¹⁵In of atom 21", "is": "a metal with a share of the trapped electrons", "neighbours": "O at 2.20, 2.24, 2.26 and 2.34 Å; nearest metal Zn at 2.70 Å", "from_the_defect_Å": 3.88, "in_the_perfect_film": "O at 2.01, 2.12, 2.13, 2.14 and 2.21 Å; nearest metal Ga at 3.01 Å", "moved_from_there_Å": 0.4, "s_electrons_gained_in_r²SCAN": 0.18, "in_the_perfect_film_in_r²SCAN": {"C_Q_MHz": 97, "η": 0.57}, "C_Q_MHz": {"r²SCAN": -184, "LAK": -202, "HSE06": -204}, "η": {"r²SCAN": 0.49, "LAK": 0.43, "HSE06": 0.46}}, {"nucleus": "⁶⁷Zn of atom 60", "is": "a metal with a share of the trapped electrons", "neighbours": "O at 1.92, 1.97 and 2.01 Å; nearest metal In at 2.70 Å", "from_the_defect_Å": 4.62, "in_the_perfect_film": "O at 1.94, 1.96, 1.97 and 2.02 Å; nearest metal In at 3.08 Å", "moved_from_there_Å": 0.19, "s_electrons_gained_in_r²SCAN": 0.04, "in_the_perfect_film_in_r²SCAN": {"C_Q_MHz": 13.4, "η": 0.75}, "C_Q_MHz": {"r²SCAN": 19.3, "LAK": 18.8, "HSE06": 18.4}, "η": {"r²SCAN": 0.42, "LAK": 0.43, "HSE06": 0.46}}], "other_atoms_within_4_Å": {"columns": "the atom (and its neighbours), its distance from the defect in Å, C_Q in MHz in the perfect film in r²SCAN, the same here in r²SCAN, LAK and HSE06, and η here in r²SCAN", "rows": ["O 98 (InGaZn) 2.24 5.69 5.57 5.23 5.73 0.42", "In 5 (5 O) 2.52 410 -216 -216 -228 0.91", "O 91 (In2GaZn) 2.61 -2.75 1.90 1.81 -2.06 0.99", "O 95 (InGaZn) 2.65 4.29 5.11 4.73 5.34 0.51", "In 17 (6 O, was 5 O) 2.69 -337 -313 -313 -332 0.10", "Ga 47 (4 O) 2.94 11.9 -7.9 -7.9 -8.1 0.85", "In 0 (5 O) 3.01 261 183 180 191 0.72", "O 77 (Ga3) 3.02 5.12 5.05 4.63 5.27 0.61", "Ga 37 (4 O, was 5 O) 3.02 -16.7 16.8 17.0 17.6 0.70", "O 106 (In3Zn) 3.11 2.01 2.32 2.08 2.45 0.40", "Zn 55 (5 O) 3.20 14.9 16.1 16.5 16.2 0.58", "O 119 (In2Ga) 3.23 4.62 5.13 4.79 5.42 0.34", "Ga 28 (5 O) 3.24 -12.0 5.9 6.0 6.2 0.98", "O 80 (Ga3Zn) 3.28 4.28 4.03 3.76 4.20 0.53", "O 90 (InGa2, was InGa3) 3.28 -3.64 4.12 3.92 4.26 0.84", "O 93 (Ga2Zn) 3.40 5.30 5.04 4.69 5.23 0.40", "Ga 43 (4 O) 3.44 -18.4 22.4 -22.4 -23.3 1.00", "O 120 (In3Ga, was In2Ga2) 3.56 3.23 3.61 3.42 3.76 0.56", "O 127 (InGaZn) 3.84 -4.48 5.01 4.63 5.24 0.69", "Ga 46 (5 O) 3.90 7.7 -11.5 -11.7 -12.0 0.59", "O 141 (In3) 3.96 4.97 4.62 4.21 5.01 0.58"]}, "run_times": ["r²SCAN ground state, with core levels and field gradients, in VASP, 2 runs (168 to 169 atoms): 681 to 718 s each on 16 vCPUs (AMD EPYC, Intel Xeon).", "LAK ground state, with core levels and field gradients, in VASP (169 atoms): 709 s on 16 vCPUs (Intel Xeon).", "HSE06 ground state, with core levels and field gradients, in VASP (169 atoms): 3,483 s on 16 vCPUs (AMD EPYC)."]}